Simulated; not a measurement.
{"formula": "V5MoRh2", "space_group": "Amm2", "property": "magnetic moments under pressure", "method": {"name": "r²SCAN, from cells of slightly less and more volume with the shape and atoms relaxed, at 0 K", "program": "dft", "known_error": "In our tests of r²SCAN on three strongly magnetic metals, the net moment's fall with pressure was within 12% of the measured one in two of them, but three times too small in YFe₂, and in 29 crystals whose d ln m/d ln V was 1 or more, another meta-GGA found no magnetic order in half, and typically differed by a factor of two in the rest."}, "caution": "The crystal's structure or ground state is in some doubt; see the notes after the results.", "values": {"log_moment_slope_with_log_volume": 12.5, "hydrostatic_bulk_modulus_GPa": 208}, "structure": {"cell": {"a": 4.209, "b": 6.051, "c": 8.535}, "sites": [["V", "2a", 0, 0, 0], ["V", "4d", 0, 0.242, 0.2516], ["V", "4e", 0.5, 0.2393, 0.0044], ["Mo", "2b", 0.5, 0, 0.2569], ["Rh", "2a", 0, 0, 0.5116], ["Rh", "2b", 0.5, 0, 0.7484]], "relaxed_in": "r²SCAN", "starting_structure": "a calculated one from the Open Quantum Materials Database"}, "ground_state": {"method": "r²SCAN", "program": "dft", "energy_above_hull_meV_per_atom": 48, "magnetic_order": "ferrimagnetic", "kind_of_order_is_decided_in_this_method": false}, "notes_on_the_results": {"notes": ["With 2% less and more volume (steps of 0.02 in ln V), and the shape and atoms relaxed, in the same magnetic order, the pressure changes by +4.43 and −3.88 GPa, which is a bulk modulus of 208 GPa. Each 1% of volume changes a by 0.34%, b by 0.35% and c by 0.31%.", "The integral of the spin density's size, which is 0.39 μB per atom, changes by −23.57% when squeezed and by +26.55% when stretched, so d ln m/d ln V is 12.53. The net moment changes by −0.139 and +0.162 μB per formula unit.", "The remaining notes are on the crystal's structure and ground state.", "The magnetic order is undecided, since the lowest states are too close to rank with confidence. DFT often gives a metal weak moments that the real one lacks, so this one's may not be real."]}, "run_times": {"this_property": ["r²SCAN relaxation in a fixed cell, 7 runs (8 atoms, 768 k-points, spin-polarised): from 38 s (3 steps) to 70 s (5 steps) on 16 vCPUs (AMD EPYC), summing to 5.9 min."]}}